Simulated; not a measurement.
{"formula": "Ti2Ta2In", "space_group": "I4/mmm", "property": "orbital make-up of the electronic states", "method": {"name": "r²SCAN, with Löwdin's projections of the states", "program": "our DFT code", "known_error": "In our tests on 61 crystals, our DFT code and VASP agreed within 0.05 eV on a centre and 1 point on a share nine times in ten, but another choice of orbitals often changes a share by 10 to 60% of itself, and typically moves a centre by 0.1 eV, or by 0.3 for an early metal's d and 0.7 for a metal's p."}, "notes": ["Our DFT code projects the states on free atoms' orbitals, made orthogonal by Löwdin's method, and our own script averages over energy, so counts and shares are approximate.", "A shell's centre is the mean energy of the middle 80% of its filled states, over all its element's atoms, and its marks are the means around their 10% and 90% points. Its count includes its share of the bonds, so a formally empty shell has one too.", "Energies are from the Fermi level, and states are counted down to −17 eV. A shell may have gaps between its marks, so its centre is a mean and needn't be a level. Weight in a distant band can pull a mark far out, and the centre too.", "Densities of states are of both spins, and are converged to about 5%, except beside narrow peaks and in dips. Those at the Fermi level are averaged over about 0.1 eV, so beside a steep edge they take in its tail.", "The rest of the states lies in shells that aren't named, such as most elements' outer s, or in no orbital, as between the atoms. Most metals' empty p shells aren't projected on, so their neighbours' counts and shares take in part of that weight.", "These states are calculated without spin–orbit coupling, which would split In 5p and Ta 5d."], "values": {"filled_shells": {"Ti 3d": {"electrons_per_atom": 2.9, "centre_eV": -1.31, "lower_mark_eV": -3.5, "upper_mark_eV": -0.2}, "Ta 5d": {"electrons_per_atom": 4.1, "centre_eV": -1.65, "lower_mark_eV": -3.4, "upper_mark_eV": -0.4}, "In 5s": {"electrons_per_atom": 1.2, "centre_eV": -6.04, "lower_mark_eV": -8.2, "upper_mark_eV": -2.7}, "In 5p": {"electrons_per_atom": 2.6, "centre_eV": -2.61, "lower_mark_eV": -6.1, "upper_mark_eV": -0.5}}, "states_at_the_fermi_level_per_eV_per_atom": 0.91, "mean_states_per_eV_per_atom_in_ranges_from_the_fermi_level": {"−1.5 to 0 eV": 1.27, "−0.3 to 0 eV": 1.09, "0 to 0.3 eV": 0.82, "0 to 1.5 eV": 0.95}, "shares_at_the_fermi_level_percent": {"Ti 3d": 51, "Ta 5d": 31, "In 5p": 8, "the rest": 10}, "states_at_the_fermi_level_per_eV_per_atom_of_its_element": {"Ti 3d": 1.15, "Ta 5d": 0.71, "In 5s": 0.017, "In 5p": 0.34}}, "structure": {"cell": {"a": 3.328, "c": 16.447}, "sites": [["Ti", "4e", 0, 0, 0.3921], ["Ta", "4e", 0, 0, 0.202], ["In", "2a", 0, 0, 0]], "relaxed_in": "r²SCAN", "starting_structure": "a calculated one from the Alexandria database"}, "ground_state": {"method": "r²SCAN", "program": "our DFT code", "energy_above_hull_meV_per_atom": 0, "magnetic_order": "none"}, "notes_on_the_results": {"notes": ["Within 1.5 eV of the Fermi level the density of states, per eV and atom and averaged over about 0.1 eV, is highest (1.92) at −1.00 eV. It stays above half of that from −1.58 to −0.08 eV, which reaches beyond those 1.5 eV. Within 1.5 eV of the Fermi level it is lowest (0.57) at +0.65 eV."]}, "run_times": {"this_property": ["Our DFT code, r²SCAN single point with density of states (5 atoms, 11×11×11 k-mesh, 20×20×20 k-mesh for the density of states): 13 s on 16 vCPUs (AMD EPYC)."]}}